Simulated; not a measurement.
{"material": "amorphous SiO₂/largely crystalline HfO₂ with an oxide layer of 50% La and 50% Pa", "family": "dipole layers between amorphous silica and largely crystalline hafnia", "design": {"dopant": "La", "codopant": "Pa", "share": 50}, "added_cations_1e14_per_cm2": {"La": 3.63, "Pa": 3.63}, "method": "Learned potentials made this structure. NEP89 quenched the two films, and PET-MAD relaxed them, and then, with every mass set to 25 u, melted the middle of the stack at 5000 K, held it at 3200 K for 4.5 ps, cooled it to 1400 K in 9 ps and then to 100 K, and relaxed it. r²SCAN at 500 eV (PAW, Γ point, dipole correction) then relaxed it for up to 12 steps, towards 0.12 eV/Å. Atoms tagged 0 stayed where the potentials put them, and those tagged 2 moved as one body. The undoped stacks' and crystalline oxides' values were calculated beforehand in the DFT code, with the same PAW files. A threshold shift is the vacuum step of a blank, which is the same stack with a layer of HfO₂, less this stack's.", "check_against_measurements": "This method missed its check: for six elements, differences between mean shifts were 0.32 V off, where 0.25 was allowed and predicting no change gives 0.44. That supports a large change's direction, and not its size. The other quantities are unchecked. No measured shift was compared for Pa.", "limits": "There is no silicon channel, gate metal or fixed charge, and the layer was put at the interface by hand. The potentials have no explicit long-range electrostatics. PET-MAD's energies favour large dipoles more than r²SCAN's do, so it probably exaggerates differences between layers. The slab's free faces can set its gap. The melt's height is fixed by an assumed volume for each oxide, which the added thickness mostly repeats.", "note": "This is one small glass. Its step scatters from glass to glass by 0.6 to 1.2 V, depending on the layer, so only the mean of many is a prediction. A state's shares are as the DFT code divides it among the atoms, and another division would give other shares.", "zero_of_the_shifts": "The blank only adds HfO₂ to HfO₂, which should shift nothing, yet its vacuum step lies 0.26 ± 0.05 V from that of the stack with no layer, for an unknown cause. So the zero of these shifts is unsure by about that much, and those from the blank were mostly more negative than the measured ones.", "threshold_shift_of_all_cells_V": {"mean": -0.387, "standard_error": 0.07, "cells": 128, "mean_from_the_stack_with_no_layer": -0.122}, "r2SCAN": {"vacuum_step_hafnia_less_silica_eV": -1.576, "slab_gap_eV": 3.488, "highest_filled_state_shares": {"O": 0.93, "Si": 0.01, "Hf": 0.01, "Pa": 0.04, "La": 0.01}, "lowest_empty_state_shares": {"O": 0.14, "Si": 0.0, "Hf": 0.02, "Pa": 0.84, "La": 0.0}, "threshold_shift_V": 0.802, "largest_force_left_eV_per_angstrom": 0.061, "dopants": {"La": {"effective_coordination_number": 5.06, "oxygen_bond_angstrom": 2.429, "share_of_its_oxygens_on_Si": 0.43, "share_of_its_oxygens_on_Hf": 0.48}, "Pa": {"effective_coordination_number": 5.54, "oxygen_bond_angstrom": 2.176, "share_of_its_oxygens_on_Si": 0.25, "share_of_its_oxygens_on_Hf": 0.55}}, "Si_O_Si_bridges": 41, "oxygens_on_one_Si": 14, "O_O_bonds": 0}, "structure_from_the_learned_potentials": {"cell_angstrom": [10.5, 10.5, 30.0], "elements": "O O O O O O Si O O O O Si O Si O O O O O O Si Si O O O Si O O Si Si O O Si O O O Si Si O O O Si O Si O Si O O O O O Si Si Si O O Si Si O Si O Si O Si O O O Si O O O Si O O O Hf O O O Hf Hf Hf O O O Hf Hf O O O O O O O O O O O Hf O O Hf O Hf O Hf O O Hf Hf O O Hf O O Hf Hf Hf O O O O O Hf Hf Hf O O O O O O Hf O O O Hf Hf O O Hf Hf O O O O Pa O O La O O Pa O La O O O O O La La O Pa Pa O O O", "tags": "100011010110110101000100011010111101001101001011100110001101101100100010121122221211212212122221111112212112212121122112222121111212211211122212111111111111111111111111", "positions_angstrom": [[0.108, 5.899, 17.133], [0.661, 9.747, 8.299], [6.392, 0.08, 6.035], [7.056, 6.276, 7.924], [9.359, 1.606, 11.928], [6.592, 4.439, 9.834], [3.548, 4.322, 8.546], [3.622, 9.553, 12.696], [1.014, 5.761, 5.676], [1.947, 8.991, 10.601], [5.804, 3.659, 15.579], [2.032, 4.522, 5.975], [5.897, 6.496, 15.255], [7.488, 9.008, 9.869], [0.21, 8.219, 6.181], [8.597, 2.135, 9.564], [8.786, 9.761, 7.024], [3.589, 5.414, 9.723], [6.623, 9.384, 8.449], [3.448, 2.837, 9.194], [7.683, 5.137, 8.855], [1.922, 9.684, 16.619], [4.848, 4.446, 7.577], [6.923, 8.059, 6.099], [3.56, 4.6, 5.324], [9.869, 6.824, 9.52], [4.95, 4.64, 11.839], [0.083, 6.417, 8.088], [1.588, 10.186, 9.568], [8.781, 2.547, 8.049], [9.015, 8.261, 9.581], [2.272, 4.989, 11.988], [2.637, 8.436, 11.996], [2.939, 2.886, 14.468], [0.452, 0.403, 5.921], [0.469, 3.5, 10.941], [10.4, 6.648, 6.478], [6.131, 1.59, 6.602], [8.722, 5.757, 9.907], [10.146, 5.263, 12.683], [1.228, 3.154, 5.526], [0.712, 5.022, 11.512], [7.602, 1.926, 7.161], [0.953, 1.858, 6.488], [0.556, 6.35, 10.545], [5.069, 4.354, 5.97], [6.622, 8.143, 10.89], [4.495, 5.214, 17.145], [7.464, 4.878, 12.408], [2.431, 1.623, 7.097], [10.278, 2.245, 7.542], [0.398, 1.929, 11.426], [8.062, 1.511, 10.942], [3.51, 1.493, 8.289], [5.62, 2.829, 5.65], [5.017, 1.381, 7.755], [5.886, 5.153, 16.208], [6.462, 4.084, 11.42], [8.871, 6.285, 5.991], [3.651, 5.528, 11.337], [0.764, 0.931, 10.195], [7.275, 6.494, 6.333], [7.322, 5.331, 17.143], [8.661, 5.616, 13.25], [2.263, 4.556, 7.587], [8.531, 4.134, 7.917], [7.71, 10.461, 10.655], [10.399, 9.663, 6.854], [6.222, 5.468, 5.578], [3.064, 0.186, 9.098], [1.447, 8.038, 12.965], [7.186, 9.444, 6.914], [8.36, 7.212, 13.221], [4.03, 10.197, 24.664], [4.04, 3.934, 20.725], [2.38, 2.762, 20.471], [9.266, 2.55, 22.663], [7.526, 7.757, 24.619], [7.532, 10.2, 24.667], [5.777, 3.798, 24.247], [5.789, 2.766, 20.561], [7.528, 1.14, 23.142], [4.002, 6.704, 20.852], [7.488, 6.678, 20.991], [4.027, 2.504, 24.614], [0.585, 5.527, 19.179], [4.032, 6.384, 23.141], [9.279, 0.02, 22.853], [9.054, 1.452, 18.748], [4.026, 4.947, 24.672], [0.598, 10.038, 17.589], [2.272, 2.544, 22.661], [0.532, 4.944, 24.676], [9.274, 7.798, 22.661], [5.781, 0.021, 22.849], [1.438, 1.517, 12.58], [1.577, 7.342, 18.806], [3.781, 9.245, 20.371], [10.287, 7.998, 17.528], [9.293, 6.79, 19.107], [7.403, 0.262, 17.018], [5.781, 9.049, 24.239], [5.775, 2.548, 22.658], [4.252, 5.39, 19.23], [7.527, 4.949, 24.676], [7.546, 5.434, 19.314], [7.392, 9.262, 20.791], [0.522, 2.502, 24.617], [9.276, 3.799, 24.251], [9.135, 8.201, 20.584], [5.78, 5.268, 22.857], [0.342, 3.04, 16.617], [7.529, 6.387, 23.146], [0.678, 3.982, 20.56], [9.52, 0.284, 14.869], [2.283, 9.046, 24.239], [0.533, 6.381, 23.144], [5.645, 8.129, 20.48], [0.627, 1.498, 20.99], [2.288, 7.793, 22.654], [7.521, 2.506, 24.619], [4.036, 7.755, 24.612], [9.28, 5.272, 22.864], [2.001, 8.164, 20.589], [4.029, 1.135, 23.139], [4.095, 0.254, 19.004], [0.588, 6.583, 21.031], [0.375, 9.204, 20.657], [2.405, 4.567, 18.809], [0.537, 7.752, 24.611], [4.041, 1.38, 20.965], [2.28, 5.266, 22.854], [9.28, 9.051, 24.244], [8.275, 2.636, 16.109], [8.823, 9.156, 18.678], [0.53, 10.193, 24.67], [9.286, 4.449, 16.523], [7.448, 0.138, 19.186], [9.27, 4.296, 18.724], [2.277, 0.018, 22.85], [0.528, 1.134, 23.144], [2.278, 3.798, 24.247], [5.879, 4.227, 19.128], [5.782, 7.797, 22.654], [3.232, 9.632, 17.542], [7.516, 1.381, 20.957], [9.728, 1.123, 16.648], [4.535, 1.275, 16.287], [6.844, 2.476, 11.506], [2.995, 3.186, 16.698], [8.781, 5.089, 14.758], [7.642, 3.938, 20.753], [9.423, 2.703, 20.469], [6.321, 9.576, 14.754], [6.006, 7.964, 13.051], [8.961, 8.078, 16.108], [1.251, 8.323, 16.01], [5.788, 9.431, 18.798], [3.735, 7.13, 11.766], [5.275, 1.446, 13.596], [6.714, 8.34, 16.666], [10.128, 8.622, 14.09], [2.728, 1.787, 18.731], [6.353, 1.423, 15.4], [3.201, 1.076, 13.737], [5.781, 1.474, 19.002], [5.878, 6.815, 18.967], [1.969, 0.328, 15.469]]}, "structure_after_r2SCAN": {"cell_angstrom": [10.5, 10.5, 30.0], "elements": "O O O O O O Si O O O O Si O Si O O O O O O Si Si O O O Si O O Si Si O O Si O O O Si Si O O O Si O Si O Si O O O O O Si Si Si O O Si Si O Si O Si O Si O O O Si O O O Si O O O Hf O O O Hf Hf Hf O O O Hf Hf O O O O O O O O O O O Hf O O Hf O Hf O Hf O O Hf Hf O O Hf O O Hf Hf Hf O O O O O Hf Hf Hf O O O O O O Hf O O O Hf Hf O O Hf Hf O O O O Pa O O La O O Pa O La O O O O O La La O Pa Pa O O O", "tags": "100011010110110101000100011010111101001101001011100110001101101100100010121122221211212212122221111112212112212121122112222121111212211211122212111111111111111111111111", "positions_angstrom": [[-0.096, 5.597, 17.128], [0.661, 9.747, 8.299], [6.392, 0.08, 6.035], [7.056, 6.276, 7.924], [9.32, 1.587, 11.922], [6.573, 4.417, 9.796], [3.548, 4.322, 8.546], [3.577, 9.456, 12.7], [1.014, 5.761, 5.676], [1.936, 8.964, 10.566], [5.59, 3.391, 15.654], [2.032, 4.522, 5.975], [5.744, 6.242, 15.264], [7.486, 8.982, 9.855], [0.21, 8.219, 6.181], [8.605, 2.116, 9.558], [8.786, 9.761, 7.024], [3.565, 5.416, 9.715], [6.623, 9.384, 8.449], [3.448, 2.837, 9.194], [7.683, 5.137, 8.855], [1.701, 9.414, 16.6], [4.848, 4.446, 7.577], [6.923, 8.059, 6.099], [3.56, 4.6, 5.324], [9.868, 6.802, 9.522], [4.94, 4.63, 11.81], [0.083, 6.417, 8.088], [1.584, 10.186, 9.558], [8.781, 2.547, 8.049], [9.016, 8.24, 9.588], [2.253, 4.951, 11.999], [2.585, 8.382, 11.96], [2.666, 2.705, 14.512], [0.452, 0.403, 5.921], [0.439, 3.466, 10.993], [10.4, 6.648, 6.478], [6.131, 1.59, 6.602], [8.712, 5.746, 9.918], [10.127, 5.274, 12.719], [1.228, 3.154, 5.526], [0.686, 4.992, 11.538], [7.602, 1.926, 7.161], [0.953, 1.858, 6.488], [0.547, 6.302, 10.548], [5.069, 4.354, 5.97], [6.614, 8.11, 10.866], [4.303, 5.01, 17.144], [7.466, 4.717, 12.358], [2.431, 1.623, 7.097], [10.278, 2.245, 7.542], [0.367, 1.883, 11.43], [8.04, 1.478, 10.914], [3.51, 1.493, 8.289], [5.62, 2.829, 5.65], [5.017, 1.381, 7.755], [5.693, 4.914, 16.213], [6.422, 4.011, 11.361], [8.871, 6.285, 5.991], [3.617, 5.486, 11.325], [0.741, 0.926, 10.17], [7.275, 6.494, 6.333], [7.139, 5.052, 17.133], [8.594, 5.469, 13.25], [2.263, 4.556, 7.587], [8.531, 4.134, 7.917], [7.72, 10.421, 10.644], [10.399, 9.663, 6.854], [6.222, 5.468, 5.578], [3.064, 0.186, 9.098], [1.381, 7.975, 12.902], [7.186, 9.444, 6.914], [8.229, 7.051, 13.265], [3.818, 9.9, 24.631], [3.83, 3.645, 20.712], [2.168, 2.483, 20.446], [9.054, 2.254, 22.629], [7.314, 7.46, 24.585], [7.32, 9.903, 24.633], [5.565, 3.502, 24.213], [5.578, 2.492, 20.533], [7.317, 0.843, 23.108], [3.807, 6.416, 20.844], [7.286, 6.404, 20.968], [3.816, 2.208, 24.58], [0.392, 5.229, 19.158], [3.82, 6.088, 23.107], [9.067, -0.276, 22.819], [8.859, 1.141, 18.72], [3.814, 4.651, 24.639], [0.379, 9.748, 17.563], [2.06, 2.248, 22.628], [0.32, 4.647, 24.643], [9.062, 7.502, 22.628], [5.569, -0.275, 22.816], [1.398, 1.386, 12.562], [1.398, 7.034, 18.787], [3.556, 8.94, 20.352], [10.097, 7.706, 17.527], [9.094, 6.506, 19.089], [7.175, 0.054, 16.979], [5.57, 8.753, 24.205], [5.563, 2.251, 22.625], [4.042, 5.125, 19.234], [7.315, 4.652, 24.643], [7.337, 5.145, 19.311], [7.173, 8.998, 20.764], [0.31, 2.205, 24.584], [9.064, 3.502, 24.218], [8.896, 7.918, 20.553], [5.569, 4.972, 22.823], [0.122, 2.75, 16.661], [7.317, 6.091, 23.113], [0.459, 3.674, 20.52], [9.176, -0.005, 14.851], [2.071, 8.75, 24.206], [0.321, 6.085, 23.111], [5.436, 7.852, 20.456], [0.405, 1.217, 20.957], [2.076, 7.497, 22.621], [7.31, 2.209, 24.586], [3.824, 7.458, 24.579], [9.068, 4.975, 22.831], [1.776, 7.862, 20.566], [3.817, 0.839, 23.106], [3.88, -0.036, 19.025], [0.396, 6.274, 21.005], [0.148, 8.898, 20.598], [2.214, 4.285, 18.796], [0.326, 7.456, 24.578], [3.826, 1.084, 20.944], [2.069, 4.97, 22.821], [9.068, 8.754, 24.211], [8.121, 2.353, 16.029], [8.564, 8.85, 18.621], [0.318, 9.897, 24.636], [9.073, 4.187, 16.507], [7.232, -0.131, 19.139], [9.049, 3.998, 18.739], [2.065, -0.278, 22.817], [0.316, 0.837, 23.11], [2.066, 3.501, 24.213], [5.661, 3.949, 19.109], [5.57, 7.5, 22.621], [3.024, 9.421, 17.501], [7.319, 1.105, 20.904], [9.57, 0.87, 16.591], [4.233, 0.987, 15.966], [6.767, 2.397, 11.419], [2.886, 2.994, 16.698], [8.679, 4.844, 14.724], [7.422, 3.659, 20.75], [9.201, 2.408, 20.418], [6.15, 9.391, 14.729], [5.888, 7.864, 12.984], [8.813, 7.792, 16.084], [1.105, 8.006, 16.023], [5.566, 9.156, 18.771], [3.688, 7.089, 11.738], [5.148, 1.329, 13.559], [6.579, 8.089, 16.639], [10.042, 8.404, 14.094], [2.561, 1.53, 18.703], [6.208, 1.177, 15.327], [3.059, 0.891, 13.837], [5.549, 1.202, 18.966], [5.689, 6.537, 18.956], [1.63, 0.033, 15.415]]}, "run_times": ["melt and quench of 2 cells with the learned potential PET-MAD, 64 runs (168 atoms): 1,933 to 6,230 s each on 4 vCPUs (AMD EPYC, Intel Xeon).", "r²SCAN relaxation, 128 runs (168 atoms): 371 to 2,107 s each on 16 vCPUs (AMD EPYC, Intel Xeon).", "HSE06 single point, 4 runs (168 atoms): 621 to 896 s each on 16 vCPUs (AMD EPYC, Intel Xeon)."]}